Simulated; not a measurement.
{"formula": "NaCaNi", "space_group": "P-3m1", "property": "optical response and colour of a metal", "method": {"name": "r²SCAN", "program": "dft", "known_error": "In our tests on 21 metals, its reflectance near 633 nm missed the measured one by 4 percentage points in the median, but by 19 to 28 in copper, TiN and AuAl₂, and in an earlier test by 38 in VN."}, "notes": ["The spectrum is that of independent particles, without local fields or spin–orbit coupling. The free electrons' damping isn't calculated, but taken as 0.1 eV. The transitions between bands are smeared by 0.1 eV, and their lifetimes, which would smooth peaks and dips, are left out.", "A reflectance is a flat surface's at normal incidence, and the colour is that of its mirror reflection in daylight. They and ε are means over polarisations. The film is free-standing and has that mean ε, and the sunlight is AM1.5G. The sphere is far smaller than the wavelength, and a value for a range is a mean over photon energy. The dip is the lowest clear local minimum from 390 to 750 nm, and its place is only rough.", "These are the figures of the magnetic order that is given, and can change much with that order. The plasma energy and colour can be far off if the moments are false.", "The lowest plasmon is taken as the first energy at which ε₁ rises through zero with an ε₂ under 2, or under 5 if that zero is sharp. The strongest peak of energy loss can lie far higher."], "caution": "The crystal's structure or ground state is in some doubt; see the notes after the results.", "structure": {"cell": {"a": 3.944, "c": 13.284}, "sites": [["Na", "2d", "1/3", "2/3", 0.1138], ["Ca", "2c", 0, 0, 0.3602], ["Ni", "2d", "1/3", "2/3", 0.4996]], "relaxed_in": "r²SCAN", "starting_structure": "a calculated one from the Alexandria database"}, "values": {"unscreened_plasma_energy_of_free_electrons_eV": 4.23, "least_unscreened_plasma_energy_over_polarisations_eV": 3.52, "polarisation_of_plasmon_and_onset": "across c", "lowest_plasmon_eV": 6.44, "interband_onset_eV": null, "reflectance_percent": {"450 nm": 45, "550 nm": 48, "633 nm": 55, "650 nm": 59}, "permittivity_at_633_nm": {"ε1": -3.9, "ε2": 5.9}, "dip_in_reflectance": {"wavelength_nm": 410, "reflectance_percent": 42}, "interband_ε2": {"0.5 eV": 34, "0.75 eV": 21, "1 eV": 13, "1.25 eV": 8.8, "1.5 eV": 7.8, "2 eV": 5.9, "3 eV": 5.3, "5 eV": 1.6}, "plasmonic_quality_−ε1/ε2_at_633_nm": 0.66, "colour_CIELAB": {"L*": 75, "a*": 4, "b*": 5, "C*": 7}, "sunlight_absorbed_by_an_opaque_piece_percent": 37, "daylight_through_a_10_nm_film_percent": 53, "width_of_hyperbolic_range_eV": 0.0, "absorption_of_a_small_sphere_in_water_um2_per_um3": {"400 to 700 nm": 43, "700 to 1350 nm": 9.6}, "mean_interband_ε2_from_800_to_2500_nm": 16}, "ground_state": {"method": "r²SCAN", "program": "dft", "energy_above_hull_meV_per_atom": 6, "magnetic_order": "ferromagnetic", "kind_of_order_is_decided_in_this_method": false}, "notes_on_the_results": {"notes": ["The free electrons' plasma energy is 4.23 eV (4.5 across c and 3.5 along c). The plasmon is given for light polarised across c, where the crystal conducts best. With the transitions between bands, the lowest plasmon lies at 6.44 eV, where that polarisation's ε₁ rises through zero and ε₂, with the free electrons' part, is 0.69. By axis, the lowest plasmons are: 6.44 eV across c and 7.82 eV (a zero at 4.74 eV is too damped) along c.", "For light polarised across c, the ε₂ of the transitions between bands is already over 1 at 0.3 eV, the lowest energy that is looked at, so no onset is given. A clear window, in which it stays under 1 just above the plasmon, is looked for only where the plasmon lies under 5 eV.", "At 633 nm, by axis, ε is −3.9 + 7.4i across c and −3.9 + 2.8i along c. Depending on the polarisation, it reflects 52% across c and 62% along c, a contrast of 11 points by the unrounded values.", "Between 0.5 and 5 eV, a small sphere of it in water absorbs with its most prominent peak at 4.40 eV, where its cross-section for each volume is 169 μm² per μm³ and ε is −2.5 + 1.7i for the polarisation that absorbs most. The sphere's plasmon needs ε₁ near −3.5 and a small ε₂.", "From 6.45 eV to 7.31 eV, ε₁ is negative for one polarisation and positive for another, and that is the widest of several such stretches. But to count as hyperbolic it has to be larger in size than ε₂ in both, and no such range is 0.05 eV wide. Within that stretch it comes nearest at 6.68 eV, where ε is 0.19 + 0.89i across c and −0.59 + 1.0i along c.", "The remaining notes are on the crystal's structure and ground state.", "The magnetic order is undecided, since the lowest states are too close to rank with confidence. DFT often gives a metal weak moments that the real one lacks, so this one's may not be real."]}, "run_times": {"this_property": ["r²SCAN single point with independent-particle optics (6 atoms, 676 k-points, 108 bands, k·p interpolation between the k-points, spin-polarised): 70 s on 4 vCPUs (AMD EPYC)."]}}